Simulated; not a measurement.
{"formula": "C18H14N4OS", "space_group": "P2_1", "property": "electric field gradients and quadrupole couplings", "method": {"name": "r²SCAN+rVV10", "program": "dft", "known_error": "In our tests on 74 crystals, 83 quadrupole couplings of various elements lay typically 10% from the measured ones, and within 25% four times in five, though small ones can be far off."}, "notes": ["The gradients are for atoms at rest. Vzz is the tensor's principal value of largest size. A coupling is the size of eQVzz/h, for the isotope's tabulated quadrupole moment Q (Stone, IAEA, INDC(NDS)-0833, 2021). A site's number counts its element's sites in the structure's order.", "Our tests had no ²H, and no ¹⁴N in a molecule. Where water or a CH₃, NH₃ or NH₄ group turns, a measured coupling is an average, and can be far smaller.", "The remaining notes are on the crystal's structure and ground state.", "In a crystal of molecules, the gap in r²SCAN+rVV10 was typically 35 to 45% narrower than by G₀W₀ in our tests."], "caution": "Some of these results are doubtful; see the notes after them.", "structure": {"cell": {"a": 7.966, "b": 10.164, "c": 9.803, "beta": 107.33}, "sites": [["C", "2a", 0.0097, 0, 0.2757], ["C", "2a", 0.0478, 0.6996, 0.2537], ["C", "2a", 0.1194, 0.3238, 0.0819], ["C", "2a", 0.1212, 0.6029, 0.7588], ["C", "2a", 0.1212, 0.6999, 0.6576], ["C", "2a", 0.1298, 0.4217, 0.9718], ["C", "2a", 0.1478, 0.4983, 0.3982], ["C", "2a", 0.1836, 0.6077, 0.3237], ["C", "2a", 0.2497, 0.6024, 0.8938], ["C", "2a", 0.2485, 0.7966, 0.6901], ["C", "2a", 0.2819, 0.4154, 0.47], ["C", "2a", 0.2854, 0.8256, 0.1999], ["C", "2a", 0.3335, 0.9494, 0.1396], ["C", "2a", 0.3584, 0.6324, 0.3236], ["C", "2a", 0.3811, 0.6994, 0.9231], ["C", "2a", 0.3789, 0.7956, 0.8227], ["C", "2a", 0.4544, 0.4395, 0.4678], ["C", "2a", 0.4927, 0.5467, 0.3963], ["H", "2a", -0.0032, 0.3351, 0.1096], ["H", "2a", 0.0141, 0.4827, 0.4], ["H", "2a", 0.0197, 0.6975, 0.5554], ["H", "2a", 0.1237, 0.2236, 0.0428], ["H", "2a", 0.2293, 0.3397, 0.1774], ["H", "2a", 0.2555, 0.3324, 0.53], ["H", "2a", 0.2462, 0.873, 0.6129], ["H", "2a", 0.2484, 0.9706, 0.032], ["H", "2a", 0.3267, 0.0327, 0.2085], ["H", "2a", 0.3741, 0.0679, 0.6042], ["H", "2a", 0.4686, 0.9395, 0.1374], ["H", "2a", 0.4409, 0.874, 0.4763], ["H", "2a", 0.4782, 0.8724, 0.8478], ["H", "2a", 0.481, 0.6981, 0.0261], ["O", "2a", 0.1218, 0.9818, 0.3898], ["N", "2a", 0.0005, 0.9159, 0.1589], ["N", "2a", 0.1101, 0.807, 0.1937], ["N", "2a", 0.2503, 0.511, 0.9985], ["N", "2a", 0.4044, 0.7401, 0.2581], ["S", "2a", 0.1638, 0.188, 0.7568]], "relaxed_in": "r²SCAN+rVV10", "starting_structure": "a measured one from the Crystallography Open Database"}, "values": {"sites": {"C1": {"Vzz_1e21_V_per_m2": -3.26, "asymmetry": 0.82}, "C2": {"Vzz_1e21_V_per_m2": -3.33, "asymmetry": 0.65}, "C3": {"Vzz_1e21_V_per_m2": 1.2, "asymmetry": 0.6}, "C4": {"Vzz_1e21_V_per_m2": 1.74, "asymmetry": 0.71}, "C5": {"Vzz_1e21_V_per_m2": 3.38, "asymmetry": 0.23}, "C6": {"Vzz_1e21_V_per_m2": -3.35, "asymmetry": 0.42}, "C7": {"Vzz_1e21_V_per_m2": 3.36, "asymmetry": 0.3}, "C8": {"Vzz_1e21_V_per_m2": 1.92, "asymmetry": 0.73}, "C9": {"Vzz_1e21_V_per_m2": -2.62, "asymmetry": 0.93}, "C10": {"Vzz_1e21_V_per_m2": 3.21, "asymmetry": 0.08}, "C11": {"Vzz_1e21_V_per_m2": 3.16, "asymmetry": 0.07}, "C12": {"Vzz_1e21_V_per_m2": -3.31, "asymmetry": 0.34}, "C13": {"Vzz_1e21_V_per_m2": 1.25, "asymmetry": 0.57}, "C14": {"Vzz_1e21_V_per_m2": 2.67, "asymmetry": 0.99}, "C15": {"Vzz_1e21_V_per_m2": 2.93, "asymmetry": 0.23}, "C16": {"Vzz_1e21_V_per_m2": 3.68, "asymmetry": 0.03}, "C17": {"Vzz_1e21_V_per_m2": 3.77, "asymmetry": 0.06}, "C18": {"Vzz_1e21_V_per_m2": 3.02, "asymmetry": 0.22}, "H1": {"Vzz_1e21_V_per_m2": 2.74, "asymmetry": 0.04, "isotope": "2H", "quadrupole_coupling_size_MHz": 0.189, "highest_NQR_line_MHz": 0.144}, "H2": {"Vzz_1e21_V_per_m2": 2.83, "asymmetry": 0.05, "isotope": "2H", "quadrupole_coupling_size_MHz": 0.195, "highest_NQR_line_MHz": 0.149}, "H3": {"Vzz_1e21_V_per_m2": 2.8, "asymmetry": 0.04, "isotope": "2H", "quadrupole_coupling_size_MHz": 0.194, "highest_NQR_line_MHz": 0.147}, "H4": {"Vzz_1e21_V_per_m2": 2.77, "asymmetry": 0.04, "isotope": "2H", "quadrupole_coupling_size_MHz": 0.192, "highest_NQR_line_MHz": 0.146}, "H5": {"Vzz_1e21_V_per_m2": 2.81, "asymmetry": 0.03, "isotope": "2H", "quadrupole_coupling_size_MHz": 0.194, "highest_NQR_line_MHz": 0.147}, "H6": {"Vzz_1e21_V_per_m2": 2.83, "asymmetry": 0.06, "isotope": "2H", "quadrupole_coupling_size_MHz": 0.195, "highest_NQR_line_MHz": 0.149}, "H7": {"Vzz_1e21_V_per_m2": 2.85, "asymmetry": 0.05, "isotope": "2H", "quadrupole_coupling_size_MHz": 0.197, "highest_NQR_line_MHz": 0.15}, "H8": {"Vzz_1e21_V_per_m2": 2.77, "asymmetry": 0.04, "isotope": "2H", "quadrupole_coupling_size_MHz": 0.191, "highest_NQR_line_MHz": 0.145}, "H9": {"Vzz_1e21_V_per_m2": 2.75, "asymmetry": 0.03, "isotope": "2H", "quadrupole_coupling_size_MHz": 0.19, "highest_NQR_line_MHz": 0.144}, "H10": {"Vzz_1e21_V_per_m2": 2.81, "asymmetry": 0.06, "isotope": "2H", "quadrupole_coupling_size_MHz": 0.194, "highest_NQR_line_MHz": 0.148}, "H11": {"Vzz_1e21_V_per_m2": 2.8, "asymmetry": 0.03, "isotope": "2H", "quadrupole_coupling_size_MHz": 0.194, "highest_NQR_line_MHz": 0.147}, "H12": {"Vzz_1e21_V_per_m2": 2.91, "asymmetry": 0.04, "isotope": "2H", "quadrupole_coupling_size_MHz": 0.201, "highest_NQR_line_MHz": 0.153}, "H13": {"Vzz_1e21_V_per_m2": 2.75, "asymmetry": 0.04, "isotope": "2H", "quadrupole_coupling_size_MHz": 0.19, "highest_NQR_line_MHz": 0.144}, "H14": {"Vzz_1e21_V_per_m2": 2.8, "asymmetry": 0.06, "isotope": "2H", "quadrupole_coupling_size_MHz": 0.194, "highest_NQR_line_MHz": 0.148}, "O": {"Vzz_1e21_V_per_m2": -14.6, "asymmetry": 0.2, "isotope": "17O", "quadrupole_coupling_size_MHz": 9.02, "highest_NQR_line_MHz": 2.69}, "N1": {"Vzz_1e21_V_per_m2": -10.5, "asymmetry": 0.73, "Vzz_axis": "at 85° to its shortest bond (to C)", "isotope": "14N", "quadrupole_coupling_size_MHz": 5.18, "highest_NQR_line_MHz": 4.82}, "N2": {"Vzz_1e21_V_per_m2": -9.9, "asymmetry": 0.68, "Vzz_axis": "at 84° to its shortest bond (to C)", "isotope": "14N", "quadrupole_coupling_size_MHz": 4.89, "highest_NQR_line_MHz": 4.51}, "N3": {"Vzz_1e21_V_per_m2": -8.17, "asymmetry": 0.11, "Vzz_axis": "at 58° to its shortest bond (to C)", "isotope": "14N", "quadrupole_coupling_size_MHz": 4.04, "highest_NQR_line_MHz": 3.14}, "N4": {"Vzz_1e21_V_per_m2": -8.41, "asymmetry": 0.05, "Vzz_axis": "at 58° to its shortest bond (to C)", "isotope": "14N", "quadrupole_coupling_size_MHz": 4.16, "highest_NQR_line_MHz": 3.17}, "S": {"Vzz_1e21_V_per_m2": -21.4, "asymmetry": 0.69, "isotope": "33S", "quadrupole_coupling_size_MHz": 35.8, "highest_NQR_line_MHz": 19.3}}}, "ground_state": {"method": "r²SCAN+rVV10", "program": "dft", "energy_above_hull_meV_per_atom": 223, "magnetic_order": "none"}, "notes_on_the_results": {"notes": ["By Löwdin's projections, N1's p orbital along the axis of Vzz holds 1.58 electrons, and the two across it 1.13 each on average; N2's p orbital along the axis of Vzz holds 1.55 electrons, and the two across it 1.12 each on average; N4's p orbital along the axis of Vzz holds 1.60 electrons, and the two across it 1.16 each on average. These counts move charge from anions to cations, so they compare only between sites with like neighbours, and to about 0.03 electron. In our tests such counts followed large changes of a gradient, but not always those of about 10%.", "Where the asymmetry is near 1, Vzz's sign and axis say little."]}, "run_times": {"this_property": ["r²SCAN+rVV10 single point with electric field gradients (76 atoms, 60 k-points): 65 s on 16 vCPUs (Intel Xeon).", "r²SCAN+rVV10 single point (76 atoms, 60 k-points): 84 s on 16 vCPUs (Intel Xeon).", "Together these used 40 vCPU-minutes."]}}